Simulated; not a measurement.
{"material": "amorphous SiO₂/largely crystalline HfO₂ with an oxide layer of Tc", "family": "dipole layers between amorphous silica and largely crystalline hafnia", "design": {"dopant": "Tc", "codopant": null, "share": 50}, "added_cations_1e14_per_cm2": {"Tc": 7.26}, "method": "Learned potentials made this structure. NEP89 quenched the two films, and PET-MAD relaxed them, and then, with every mass set to 25 u, melted the middle of the stack at 5000 K, held it at 3200 K for 4.5 ps, cooled it to 1400 K in 9 ps and then to 100 K, and relaxed it. r²SCAN at 500 eV (PAW, Γ point, dipole correction) then relaxed it for up to 12 steps, towards 0.12 eV/Å. Atoms tagged 0 stayed where the potentials put them, and those tagged 2 moved as one body. The undoped stacks' and crystalline oxides' values were calculated beforehand in the DFT code, with the same PAW files. A threshold shift is the vacuum step of a blank, which is the same stack with a layer of HfO₂, less this stack's. In trials with Tc alone, no chain of bonds joined the silica to the hafnia in 8 of 11 cells. The shift of such a cell is that of two separate faces with the oxide between them, and not of a bonded gate stack.", "check_against_measurements": "This method missed its check: for six elements, differences between mean shifts were 0.32 V off, where 0.25 was allowed and predicting no change gives 0.44. That supports a large change's direction, and not its size. The other quantities are unchecked. No measured shift was compared for Tc.", "limits": "There is no silicon channel, gate metal or fixed charge, and the layer was put at the interface by hand. The potentials have no explicit long-range electrostatics. PET-MAD's energies favour large dipoles more than r²SCAN's do, so it probably exaggerates differences between layers. The slab's free faces can set its gap. The melt's height is fixed by an assumed volume for each oxide, which the added thickness mostly repeats.", "note": "This is one small glass. Its step scatters from glass to glass by 0.6 to 1.2 V, depending on the layer, so only the mean of many is a prediction. A state's shares are as the DFT code divides it among the atoms, and another division would give other shares.", "zero_of_the_shifts": "The blank only adds HfO₂ to HfO₂, which should shift nothing, yet its vacuum step lies 0.26 ± 0.05 V from that of the stack with no layer, for an unknown cause. So the zero of these shifts is unsure by about that much, and those from the blank were mostly more negative than the measured ones.", "r2SCAN": {"vacuum_step_hafnia_less_silica_eV": -1.244, "slab_gap_eV": 0.833, "highest_filled_state_shares": {"Si": 0.0, "O": 0.94, "Hf": 0.05, "Tc": 0.01}, "lowest_empty_state_shares": {"Si": 0.0, "O": 0.48, "Hf": 0.03, "Tc": 0.49}, "threshold_shift_V": -0.668, "largest_force_left_eV_per_angstrom": 0.589, "dopants": {"Tc": {"effective_coordination_number": 3.97, "oxygen_bond_angstrom": 1.727, "share_of_its_oxygens_on_Si": 0.06, "share_of_its_oxygens_on_Hf": 0.41}}, "Si_O_Si_bridges": 47, "oxygens_on_one_Si": 2, "O_O_bonds": 0}, "structure_from_the_learned_potentials": {"cell_angstrom": [10.5, 10.5, 33.0], "elements": "Si Si O O O O Si Si O Si Si Si O O Si O O O O O Si Si Si O Si Si O O Si Si O Si O O O O O Si Si O O O O O O O O O O O Si O Si O O O Si O O O Si O O O O O O O O Si Si O O O O O O O O Hf Hf O Hf Hf O O Hf O O Hf Hf O O O Hf O O O O O O O Hf O O Hf Hf Hf Hf O O Hf Hf O O O Hf Hf O O O O O O Hf O O Hf Hf O O O O Hf O O Hf O O O Hf O Hf O O O O O O O O O O O Tc O O Tc O Tc O O O O O Tc O O O O O Tc Tc Tc O O O Tc O O", "tags": "010100010111011111010101011000001110111100011011101101011010000110011010122222112222222112211212121211111112222112212221112122121212211111221111111111111111111111111111111111111111", "positions_angstrom": [[0.085, 1.847, 6.559], [1.05, 8.16, 9.597], [5.733, 1.923, 9.222], [1.392, 2.617, 11.646], [9.48, 2.924, 5.928], [9.494, 8.159, 6.499], [8.336, 3.964, 6.555], [1.166, 8.987, 12.571], [6.788, 7.422, 6.269], [3.002, 2.536, 11.479], [6.918, 1.852, 10.306], [3.776, 10.342, 12.665], [6.843, 3.628, 5.98], [3.27, 6.492, 11.673], [4.558, 7.474, 11.494], [8.547, 3.23, 16.693], [5.839, 6.78, 12.174], [2.284, 9.97, 13.255], [8.656, 5.58, 6.45], [8.233, 7.442, 13.163], [0.212, 9.227, 6.85], [0.187, 3.72, 11.583], [4.4, 2.756, 8.826], [9.45, 3.32, 12.565], [8.275, 7.118, 6.931], [8.735, 7.331, 10.044], [1.414, 8.982, 10.949], [4.267, 8.167, 5.488], [3.259, 9.254, 6.238], [3.869, 7.798, 8.606], [1.657, 8.867, 6.127], [5.261, 3.991, 6.241], [7.198, 2.125, 13.472], [8.077, 6.13, 10.916], [10.131, 9.406, 12.886], [4.216, 2.88, 5.616], [4.323, 8.926, 12.137], [6.573, 0.688, 12.975], [7.37, 6.296, 12.389], [3.542, 3.214, 10.108], [1.594, 2.156, 6.01], [10.28, 0.24, 6.363], [2.362, 7.375, 9.034], [4.798, 7.784, 9.922], [1.329, 7.466, 13.114], [8.092, 7.309, 8.551], [8.378, 1.558, 9.644], [3.481, 0.996, 11.545], [7.136, 3.238, 11.134], [3.715, 9.208, 7.808], [7.813, 3.388, 12.62], [8.479, 8.709, 10.915], [5.203, 6.975, 6.167], [7.392, 4.862, 13.147], [8.313, 3.641, 8.135], [7.607, 9.975, 13.252], [8.614, 8.91, 12.558], [0.012, 2.103, 8.161], [10.346, 7.114, 9.9], [4.516, 6.73, 7.606], [3.172, 1.799, 6.287], [5.078, 5.465, 5.541], [3.427, 1.845, 7.898], [0.901, 5.145, 11.91], [10.047, 3.703, 10.103], [3.462, 0.288, 5.73], [4.916, 3.97, 7.853], [5.049, 0.43, 13.54], [6.483, 0.711, 11.349], [9.313, 2.744, 9.029], [2.012, 6.092, 12.626], [0.502, 9.185, 8.468], [2.924, 5.855, 23.781], [4.342, 4.24, 25.7], [1.865, 2.485, 27.457], [4.674, 5.99, 27.511], [9.924, 2.483, 27.512], [1.865, 5.988, 27.458], [10.268, 4.294, 22.19], [7.122, 5.728, 20.064], [3.231, 9.487, 25.984], [7.114, 9.489, 27.456], [5.819, 7.736, 27.086], [0.568, 4.232, 27.087], [4.342, 0.738, 25.7], [1.814, 7.738, 25.499], [0.567, 7.734, 27.086], [2.589, 3.804, 21.775], [4.337, 9.277, 19.952], [0.57, 0.733, 27.087], [8.482, 9.486, 25.984], [7.402, 7.052, 18.604], [5.717, 2.378, 23.658], [9.594, 0.735, 25.699], [4.074, 9.662, 21.951], [7.064, 7.734, 25.499], [4.962, 4.42, 22.506], [1.865, 9.485, 27.457], [10.217, 2.917, 20.181], [7.116, 5.989, 27.459], [4.948, 7.956, 17.456], [0.202, 0.708, 21.684], [4.184, 2.476, 22.241], [1.512, 5.99, 21.534], [3.297, 7.737, 22.006], [1.634, 7.536, 23.294], [6.721, 4.134, 23.469], [3.23, 5.99, 25.985], [5.817, 0.736, 27.087], [4.673, 9.486, 27.511], [7.112, 2.485, 27.456], [1.634, 0.759, 23.406], [9.354, 6.048, 22.325], [9.925, 5.984, 27.509], [1.814, 4.237, 25.501], [7.2, 3.995, 19.062], [8.481, 2.483, 25.985], [8.481, 5.984, 25.984], [4.671, 2.49, 27.512], [3.094, 9.597, 23.844], [5.334, 0.793, 21.856], [4.789, 4.418, 17.698], [9.592, 4.232, 25.7], [5.201, 6.001, 20.376], [3.231, 2.489, 25.984], [7.064, 0.736, 25.5], [8.211, 2.64, 23.787], [5.816, 4.238, 27.088], [9.504, 2.36, 21.985], [7.062, 4.238, 25.501], [8.05, 6.062, 23.906], [1.814, 0.739, 25.499], [9.592, 7.735, 25.697], [3.623, 5.732, 21.601], [7.15, 6.746, 15.761], [2.984, 2.454, 23.909], [6.85, 0.706, 23.233], [8.038, 1.046, 21.776], [4.343, 7.738, 25.698], [9.924, 9.484, 27.511], [0.508, 4.681, 20.114], [9.07, 9.488, 20.359], [1.45, 4.283, 23.409], [8.074, 9.256, 23.85], [5.596, 6.784, 23.6], [2.585, 5.327, 13.932], [3.719, 3.426, 12.646], [2.976, 2.341, 17.936], [2.895, 9.757, 17.538], [4.626, 2.902, 20.105], [5.833, 9.254, 23.004], [0.448, 2.258, 16.353], [1.281, 9.242, 20.18], [9.371, 5.83, 20.239], [3.7, 8.572, 18.416], [0.445, 2.391, 23.514], [7.422, 9.315, 16.748], [3.306, 3.666, 14.466], [2.625, 7.306, 18.761], [0.574, 3.922, 16.427], [7.69, 4.619, 21.789], [7.542, 7.342, 21.735], [9.532, 7.582, 16.804], [2.856, 0.808, 21.819], [10.278, 4.646, 15.14], [6.953, 7.775, 23.388], [0.684, 9.454, 23.191], [2.308, 4.233, 16.114], [4.828, 3.706, 15.116], [8.304, 1.359, 18.723], [2.598, 2.153, 14.601], [3.775, 3.579, 18.738], [10.489, 9.459, 21.227], [7.546, 2.628, 17.934], [10.303, 7.795, 21.954], [0.254, 4.649, 17.999], [0.307, 6.067, 23.845], [7.856, 7.698, 16.96], [2.603, 4.731, 19.391], [6.107, 2.035, 17.283]]}, "structure_after_r2SCAN": {"cell_angstrom": [10.5, 10.5, 33.0], "elements": "Si Si O O O O Si Si O Si Si Si O O Si O O O O O Si Si Si O Si Si O O Si Si O Si O O O O O Si Si O O O O O O O O O O O Si O Si O O O Si O O O Si O O O O O O O O Si Si O O O O O O O O Hf Hf O Hf Hf O O Hf O O Hf Hf O O O Hf O O O O O O O Hf O O Hf Hf Hf Hf O O Hf Hf O O O Hf Hf O O O O O O Hf O O Hf Hf O O O O Hf O O Hf O O O Hf O Hf O O O O O O O O O O O Tc O O Tc O Tc O O O O O Tc O O O O O Tc Tc Tc O O O Tc O O", "tags": "010100010111011111010101011000001110111100011011101101011010000110011010122222112222222112211212121211111112222112212221112122121212211111221111111111111111111111111111111111111111", "positions_angstrom": [[0.085, 1.847, 6.559], [1.044, 8.146, 9.59], [5.733, 1.923, 9.222], [1.397, 2.569, 11.643], [9.48, 2.924, 5.928], [9.494, 8.159, 6.499], [8.336, 3.964, 6.555], [1.165, 8.932, 12.585], [6.788, 7.422, 6.269], [3.002, 2.462, 11.475], [6.921, 1.828, 10.298], [3.775, 10.27, 12.661], [6.843, 3.628, 5.98], [3.287, 6.392, 11.711], [4.556, 7.399, 11.499], [8.163, 3.106, 16.656], [5.85, 6.71, 12.151], [2.283, 9.924, 13.258], [8.656, 5.58, 6.45], [8.237, 7.382, 13.164], [0.212, 9.227, 6.85], [0.187, 3.668, 11.585], [4.4, 2.756, 8.826], [9.456, 3.239, 12.559], [8.275, 7.118, 6.931], [8.741, 7.296, 10.039], [1.402, 8.938, 10.964], [4.267, 8.167, 5.488], [3.259, 9.254, 6.238], [3.869, 7.798, 8.606], [1.657, 8.867, 6.127], [5.261, 3.991, 6.241], [7.199, 2.066, 13.463], [8.096, 6.087, 10.91], [10.131, 9.332, 12.912], [4.216, 2.88, 5.616], [4.305, 8.841, 12.159], [6.576, 0.633, 12.955], [7.382, 6.238, 12.381], [3.56, 3.183, 10.137], [1.594, 2.156, 6.01], [10.28, 0.24, 6.363], [2.362, 7.375, 9.034], [4.782, 7.749, 9.933], [1.356, 7.414, 13.134], [8.092, 7.309, 8.551], [8.383, 1.551, 9.638], [3.476, 0.924, 11.534], [7.131, 3.202, 11.144], [3.715, 9.208, 7.808], [7.82, 3.331, 12.623], [8.487, 8.664, 10.924], [5.203, 6.975, 6.167], [7.419, 4.809, 13.142], [8.313, 3.641, 8.135], [7.6, 9.915, 13.239], [8.616, 8.849, 12.565], [0.012, 2.103, 8.161], [10.351, 7.086, 9.882], [4.516, 6.73, 7.606], [3.172, 1.799, 6.287], [5.078, 5.465, 5.541], [3.427, 1.845, 7.898], [0.901, 5.085, 11.942], [10.051, 3.691, 10.108], [3.462, 0.288, 5.73], [4.916, 3.97, 7.853], [5.049, 0.375, 13.517], [6.494, 0.671, 11.33], [9.313, 2.744, 9.029], [2.013, 6.03, 12.655], [0.502, 9.185, 8.468], [2.746, 5.465, 23.875], [4.132, 3.83, 25.821], [1.655, 2.074, 27.578], [4.464, 5.58, 27.632], [9.714, 2.072, 27.633], [1.656, 5.577, 27.579], [10.125, 3.924, 22.261], [6.993, 4.999, 20.03], [3.022, 9.076, 26.105], [6.904, 9.078, 27.577], [5.609, 7.326, 27.207], [0.358, 3.822, 27.208], [4.132, 0.328, 25.822], [1.604, 7.327, 25.62], [0.357, 7.323, 27.207], [2.441, 3.404, 21.879], [4.116, 8.904, 20.042], [0.36, 0.323, 27.208], [8.272, 9.075, 26.105], [7.211, 6.129, 18.405], [5.535, 2.06, 23.761], [9.384, 0.324, 25.82], [3.732, 9.283, 22.014], [6.854, 7.323, 25.62], [4.748, 3.988, 22.539], [1.655, 9.075, 27.578], [10.022, 2.54, 20.248], [6.906, 5.578, 27.58], [4.772, 7.402, 17.708], [-0.061, 0.326, 21.811], [3.987, 2.059, 22.368], [1.363, 5.537, 21.51], [3.108, 7.324, 22.125], [1.469, 7.164, 23.431], [6.465, 3.862, 23.581], [3.021, 5.579, 26.106], [5.607, 0.326, 27.208], [4.464, 9.076, 27.632], [6.902, 2.075, 27.577], [1.364, 0.386, 23.535], [9.177, 5.644, 22.446], [9.715, 5.573, 27.63], [1.604, 3.826, 25.622], [7.052, 3.165, 19.271], [8.271, 2.073, 26.106], [8.272, 5.574, 26.105], [4.462, 2.079, 27.634], [2.795, 9.157, 23.938], [5.119, 0.208, 22.243], [4.694, 3.834, 17.95], [9.382, 3.822, 25.822], [5.155, 5.55, 20.515], [3.022, 2.078, 26.105], [6.854, 0.325, 25.621], [8.015, 2.203, 23.938], [5.607, 3.827, 27.209], [9.282, 2.028, 22.062], [6.852, 3.827, 25.622], [7.969, 5.621, 24.054], [1.604, 0.328, 25.62], [9.383, 7.325, 25.818], [3.465, 5.357, 21.628], [6.759, 6.56, 15.596], [2.773, 2.036, 24.022], [6.759, 0.473, 23.415], [7.781, 0.762, 21.824], [4.133, 7.328, 25.819], [9.714, 9.073, 27.632], [0.316, 4.298, 20.165], [8.849, 9.047, 20.506], [1.295, 3.889, 23.503], [7.742, 8.897, 23.969], [5.586, 5.973, 23.844], [2.561, 5.227, 13.98], [3.714, 3.299, 12.714], [3.069, 1.604, 17.734], [2.438, 8.767, 17.755], [4.342, 2.17, 20.206], [5.332, 8.457, 23.223], [0.224, 2.154, 16.419], [1.116, 8.887, 20.372], [9.102, 5.416, 20.35], [3.497, 7.882, 18.695], [0.222, 2.03, 23.624], [7.293, 8.746, 17.165], [3.244, 3.559, 14.503], [2.728, 6.5, 19.346], [0.431, 3.812, 16.466], [7.537, 4.141, 21.918], [7.33, 7.019, 22.022], [9.272, 6.952, 16.632], [2.589, 0.434, 21.931], [10.142, 4.514, 15.168], [6.603, 7.37, 23.568], [0.382, 9.065, 23.336], [2.187, 4.07, 16.183], [4.726, 3.589, 15.24], [8.53, 0.912, 18.284], [2.53, 2.051, 14.661], [3.609, 2.824, 18.746], [10.272, 9.063, 21.373], [7.456, 2.109, 17.84], [10.197, 7.347, 22.016], [0.001, 4.493, 18.026], [0.174, 5.671, 23.915], [7.619, 7.114, 16.933], [2.273, 3.811, 19.297], [6.053, 1.388, 17.254]]}, "run_times": ["melt and quench of 2 cells with the learned potential PET-MAD, 64 runs (180 atoms): 2,883 to 8,793 s each on 4 vCPUs (AMD EPYC, Intel Xeon).", "r²SCAN relaxation, 114 runs (180 atoms): 167 to 1,161 s each on 16 vCPUs (AMD EPYC, Intel Xeon).", "HSE06 single point, 4 runs (180 atoms): 916 to 1,909 s each on 16 vCPUs (AMD EPYC, Intel Xeon).", "r²SCAN relaxation (180 atoms): 895 s on 16 vCPUs (AMD EPYC)."]}